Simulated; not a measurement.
{"formula": "Hf2TiNi3PdAs4", "space_group": "Pm", "property": "band gap", "method": {"name": "HSE06, without phonons or spin–orbit coupling, but for the values that name the coupling", "program": "dft", "known_error": "In our tests HSE06 closed several narrow gaps, of up to 0.3 eV, and an optical one of 0.75 eV. A zero can also be false where the real crystal has a lower symmetry."}, "values": {"band_gap_eV": 0.0, "band_gap_with_spin_orbit_eV": 0.0}, "structure": {"cell": {"a": 6.321, "b": 3.78, "c": 7.342, "beta": 90.73}, "sites": [["Hf", "1a", 0, 0, 0], ["Hf", "1b", 0.4424, 0.5, 0.4997], ["Ti", "1a", 0.504, 0, 0.8653], ["Ni", "1a", 0.1227, 0, 0.6289], ["Ni", "1b", 0.3236, 0.5, 0.1245], ["Ni", "1b", 0.8347, 0.5, 0.7386], ["Pd", "1a", 0.5986, 0, 0.2473], ["As", "1a", 0.1928, 0, 0.3137], ["As", "1a", 0.7445, 0, 0.5706], ["As", "1b", 0.217, 0.5, 0.8099], ["As", "1b", 0.7095, 0.5, 0.0446]], "relaxed_in": "r²SCAN", "starting_structure": "a calculated one from the Open Quantum Materials Database"}, "ground_state": {"method": "r²SCAN", "program": "dft", "energy_above_hull_meV_per_atom": 26, "band_gap_eV": 0.0, "band_gap_with_spin_orbit_eV": 0.0, "magnetic_order": "none"}, "notes_on_the_results": {"notes": ["The valence and conduction bands overlap, by at least 0.58 eV.", "When HSE06 is made self-consistent with spin–orbit coupling, any gap is still under 0.05 eV."]}, "run_times": {"this_property": ["HSE06 single point with band energies (11 atoms, 105 k-points, bands at 16 k-points): 61 s on 16 vCPUs (AMD EPYC).", "HSE06+SOC single point with band energies (11 atoms, 105 k-points, bands at 4 k-points): 12 min on 32 vCPUs (Intel Xeon).", "Together these used 6.8 vCPU-hours."]}}